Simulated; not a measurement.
{"formula": "Gd2ICl5", "space_group": "Pm", "property": "orbital make-up of the electronic states", "method": {"name": "r²SCAN+rVV10, with Löwdin's projections of the states", "program": "our DFT code", "known_error": "In our tests on 61 crystals, our DFT code and VASP agreed within 0.05 eV on a centre and 1 point on a share nine times in ten, but another choice of orbitals often changes a share by 10 to 60% of itself, and typically moves a centre by 0.1 eV, or by 0.3 for an early metal's d and 0.7 for a metal's p."}, "notes": ["Our DFT code projects the states on free atoms' orbitals, made orthogonal by Löwdin's method, and our own script averages over energy, so counts and shares are approximate.", "A shell's centre is the mean energy of the middle 80% of its filled states, over all its element's atoms, and its marks are the means around their 10% and 90% points. Its count includes its share of the bonds, so a formally empty shell has one too.", "r²SCAN puts Gd's filled 4f states about 3 eV too high, and its empty ones too low.", "Energies are from the valence-band top, and states are counted down to −12 eV, or −17 for Gd 5d, I 5p and Cl 3p. A shell may have gaps between its marks, so its centre is a mean and needn't be a level. Weight in a distant band can pull a mark far out, and the centre too.", "The shares of the highest filled and the lowest empty state are means over any states that are degenerate with them. Those within 0.3 eV can differ, since a flatter band nearby can outweigh that state.", "The rest of the states lies in shells that aren't named, such as most elements' outer s, or in no orbital, as between the atoms. Most metals' empty p shells aren't projected on, so their neighbours' counts and shares take in part of that weight.", "The d shell of Gd is wide enough to take in part of the neighbours' states, so its weight in the filled states can be too high.", "These states are calculated without spin–orbit coupling, which would split Gd 4f and I 5p.", "The remaining notes are on the crystal's structure and ground state.", "The gap of a halide in r²SCAN+rVV10 is typically 25 to 35% too narrow, by our tests.", "With spin–orbit coupling a gap in r²SCAN+rVV10 is usually too narrow, so it needn't be nearer the real one than the gap without.", "r²SCAN+rVV10 can choose the wrong magnetic order, or give one to a crystal that really has none."], "caution": "The crystal's structure or ground state is in some doubt; see the notes after the results.", "structure": {"cell": {"a": 7.42, "b": 4.001, "c": 7.808, "beta": 112.18}, "sites": [["Gd", "1a", 0, 0, 0], ["Gd", "1b", 0.389, 0.5, 0.7042], ["I", "1a", 0.4316, 0, 0.4142], ["Cl", "1a", 0.1116, 0, 0.652], ["Cl", "1a", 0.5914, 0, 0.949], ["Cl", "1b", 0.2686, 0.5, 0.0112], ["Cl", "1b", 0.7978, 0.5, 0.7491], ["Cl", "1b", 0.9589, 0.5, 0.2231]], "relaxed_in": "r²SCAN+rVV10", "starting_structure": "a calculated one, made by putting other elements into a structure from the Materials Project or the Crystallography Open Database and relaxing it with the learned potential PET-OMat"}, "values": {"filled_shells": {"Gd 5d": {"electrons_per_atom": 1.6, "centre_eV": null, "lower_mark_eV": null, "upper_mark_eV": -1.1}, "Gd 4f": {"electrons_per_atom": 7.1, "centre_eV": -4.54, "lower_mark_eV": -4.6, "upper_mark_eV": -4.3}, "I 5p": {"electrons_per_atom": 5.2, "centre_eV": -0.92, "lower_mark_eV": -2.9, "upper_mark_eV": -0.2}, "Cl 3p": {"electrons_per_atom": 5.4, "centre_eV": -2.67, "lower_mark_eV": -4.2, "upper_mark_eV": -1.4}}, "shares_within_0.3_eV_of_the_valence_band_top_percent": {"I 5p": 73, "Cl 3p": 20, "Gd 5d": 5, "Gd 4f": 1, "the rest": 1}, "shares_within_0.3_eV_of_the_conduction_band_bottom_percent": {"Gd 4f": 98, "Cl 3p": 1, "Gd 5d": 1, "the rest": 1}, "shares_of_the_highest_filled_state_percent": {"I 5p": 81, "Gd 5d": 11, "Cl 3p": 7, "the rest": 1}, "shares_of_the_lowest_empty_state_percent": {"Gd 4f": 98, "the rest": 2}, "other_spins_edge_below_the_valence_band_top_eV": 0.02, "other_spins_edge_above_the_conduction_band_bottom_eV": 0.62, "top_and_bottom_have_opposite_spins": true}, "ground_state": {"method": "r²SCAN+rVV10", "program": "our DFT code", "energy_above_hull_meV_per_atom": 23, "magnetic_order": "ferromagnetic", "kind_of_order_is_decided_in_this_method": false}, "notes_on_the_results": {"notes": ["Part of Gd 5d lies far down, among the s bands, which pull its lower mark down to −14.5 eV, and can pull its centre too, which comes out at −4.36 eV, so neither is given as a value.", "The remaining notes are on the crystal's structure and ground state.", "The crystal's relaxation moved far from the starting structure.", "The crystal's strongest bonds, judged by their lengths, formed layers before its relaxation, and now form a three-dimensional network.", "The magnetic order is undecided, since the lowest states are too close to rank with confidence."]}, "run_times": {"this_property": ["Our DFT code, r²SCAN+rVV10 single point with density of states (8 atoms, 96 k-points, 896-point k-mesh for the density of states, spin-polarised): 2.6 min on 16 vCPUs (Intel Xeon)."]}}